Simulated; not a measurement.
{"material": "amorphous Ti₆₅Al₃₅ oxide", "family": "optical oxide films and glasses", "design": {"base": "Ti", "second": "Al", "second_percent": 35, "third": null, "third_percent": 0, "fourth": null, "fourth_percent": 0}, "nominal_atomic_percent": {"Al": 12.39, "O": 64.6, "Ti": 23.01}, "method": "One cell of this glass, which learned potentials quenched from the melt and DFT then relaxed. One cell's values scatter about the glass's. Springs kept the hot anions from pairing. So fast a quench leaves more disorder than a real glass has, and the composition may really crystallise or unmix. VASP then calculated the cells in r²SCAN+rVV10 at one k-point, without spin. A cell counts as relaxed if no force is over 0.15 eV/Å. A learned potential proposes how the ions follow a strain or a field, and directions in which it slides are pinned. That can leave one cell's modulus a fifth too high. The moduli are Voigt's averages, an upper bound. Neighbours are counted within 1.32 times the cation's usual distance to its three nearest anions, and their means are over the cations. The mean bond length averages each kind of bond's median. The formation energy is from the elements' crystals and molecules, whose runs had their own cutoff and k-meshes, with no correction. The electrons' responses are plain r²SCAN's. The spectrum is of independent electrons on a finer mesh, with the empty bands raised by HSE06's shift. Tauc's line is fitted where α is 30,000 to 200,000 per cm, and no gap is given where it ends well below the cells' lowest transitions. The index is at 633 nm, from ε∞ in a finite field, with that spectrum's dispersion.", "check_against_measurements": {"summary": "Against measurements on dense films and bulk glasses of oxides and oxynitrides, this method's mean error, and its root-mean-square error in a change, were: density 1% low and 5% (45 cases); Young's modulus 18% low and 21% (29 cases); index 1% high and 3% (34 cases); dielectric constant κ 3% low and 37% (76 cases); Tauc gap 13% low and 23% (31 cases, and 1 with no value). Over amorphous materials of all sorts, they were 1% high and 2% for 50 bond lengths, and 1% high and 13% for 53 coordination numbers. No formation energy or thermal conductivity was compared.", "properties": {"density": {"bar": "met", "least_change_taken_as_resolved": "12%"}, "Young's modulus": {"bar": "missed, with an error in a change of 21% (23% among films), against a bar of 11% and 64% for predicting no change", "least_change_taken_as_resolved": "26%"}, "refractive index": {"bar": "missed, with an error in a change of 4.1% among films, against a bar of 3.5% and 19% for predicting no change", "least_change_taken_as_resolved": "7%"}, "dielectric constant κ": {"bar": "missed, with an error in a change of 37% (45% among films), against a bar of 15% and 90% for predicting no change", "least_change_taken_as_resolved": "57%"}, "Tauc gap": {"bar": "missed, with an error in a change of 23%, against a bar of 9% and 39% for predicting no change", "least_change_taken_as_resolved": "26%"}, "mean bond length": {"bar": "missed, with an error in a change of 2.7% among films, against a bar of 2% and 22% for predicting no change", "least_change_taken_as_resolved": "4%"}, "mean coordination number": {"bar": "missed, with an error in a change of 13% (15% among films), against a bar of 10% and 69% for predicting no change", "least_change_taken_as_resolved": "17%"}}}, "atoms_in_the_cell": {"Al": 12, "O": 64, "Ti": 23}, "density_g_per_cm3": 3.615, "youngs_modulus_gpa": 144.586, "mean_coordination": 5.143, "mean_bond_length_angstrom": 1.897, "formation_energy_ev_per_atom": -3.271, "bulk_modulus_gpa": 130.159, "shear_modulus_gpa": 54.982, "failures": [], "structure_from_the_learned_potential": {"cubic_cell_side_angstrom": 10.402, "positions_angstrom": {"Al": [[6.858, 5.731, 0.049], [8.862, 3.946, 8.789], [0.733, 4.126, 5.791], [2.49, 7.653, 2.62], [9.704, 6.532, 4.926], [9.738, 1.636, 7.002], [1.948, 6.733, 6.824], [9.398, 4.548, 3.089], [2.545, 9.824, 6.68], [1.701, 1.728, 4.797], [6.443, 4.376, 3.111], [4.789, 5.111, 6.605]], "O": [[1.953, 3.609, 4.541], [8.197, 6.412, 5.892], [0.014, 8.196, 10.346], [0.337, 4.1, 2.115], [6.685, 8.984, 6.776], [7.37, 4.188, 9.687], [9.325, 2.945, 10.159], [8.44, 8.128, 8.165], [4.973, 8.946, 1.31], [4.123, 7.913, 3.557], [4.375, 4.791, 9.634], [0.866, 5.973, 5.677], [3.11, 3.82, 1.618], [2.928, 2.786, 9.555], [0.907, 6.845, 1.895], [9.231, 5.513, 8.205], [0.309, 2.338, 5.747], [1.27, 0.066, 5.608], [6.532, 5.09, 7.169], [2.744, 8.1, 6.117], [8.665, 3.074, 7.273], [5.283, 6.968, 6.386], [9.554, 4.502, 4.869], [6.095, 1.05, 7.764], [3.538, 1.613, 4.75], [6.35, 6.132, 3.316], [3.7, 0.367, 9.987], [6.108, 9.594, 9.653], [3.234, 5.63, 7.372], [6.294, 0.556, 2.441], [9.23, 6.333, 3.162], [1.543, 5.227, 10.039], [3.723, 0.776, 2.164], [4.334, 5.044, 4.889], [6.953, 3.907, 4.778], [8.518, 1.239, 1.264], [6.082, 1.188, 5.09], [2.968, 1.175, 7.349], [1.213, 4.036, 7.535], [6.389, 6.831, 9.036], [8.636, 0.114, 4.118], [8.651, 0.17, 9.332], [1.095, 1.066, 3.231], [1.152, 0.675, 0.395], [2.825, 5.88, 2.827], [8.518, 0.375, 6.681], [4.595, 3.304, 6.907], [5.865, 2.053, 0.296], [7.638, 8.457, 1.993], [3.55, 7.646, 9.428], [10.01, 8.267, 4.981], [1.016, 7.204, 8.276], [8.584, 6.476, 0.33], [2.394, 8.738, 1.106], [8.021, 3.692, 2.438], [1.785, 9.067, 3.43], [1.916, 9.63, 8.403], [5.05, 3.179, 3.168], [6.102, 4.369, 1.245], [6.304, 8.866, 4.327], [0.348, 1.469, 8.488], [4.27, 9.943, 6.083], [5.741, 6.771, 0.975], [9.901, 9.362, 2.256]], "Ti": [[8.074, 10.216, 2.381], [4.605, 8.323, 5.349], [7.891, 4.452, 6.086], [9.602, 7.095, 9.021], [3.401, 4.307, 3.653], [9.544, 7.571, 1.635], [5.202, 7.955, 10.058], [7.25, 10.13, 8.225], [2.502, 4.452, 8.693], [5.919, 7.711, 2.699], [0.208, 9.695, 4.211], [7.032, 7.055, 7.237], [4.929, 1.418, 3.55], [7.248, 10.19, 5.363], [5.097, 0.254, 0.674], [1.612, 5.096, 1.452], [2.003, 0.047, 1.99], [1.859, 8.337, 9.664], [4.72, 1.593, 6.613], [4.468, 3.541, 0.387], [9.836, 1.15, 10.187], [2.26, 1.144, 9.058], [7.5, 2.94, 0.746]]}}, "structure_relaxed_by_dft": {"cubic_cell_side_angstrom": 10.4, "positions_angstrom": {"Al": [[6.849, 5.731, 0.055], [8.844, 3.949, 8.781], [0.728, 4.127, 5.777], [2.49, 7.646, 2.622], [9.703, 6.534, 4.921], [9.731, 1.64, 7.001], [1.938, 6.736, 6.815], [9.41, 4.546, 3.076], [2.561, 9.829, 6.687], [1.707, 1.734, 4.792], [6.43, 4.376, 3.103], [4.785, 5.109, 6.608]], "O": [[1.953, 3.611, 4.536], [8.198, 6.403, 5.885], [0.016, 8.179, 10.368], [0.345, 4.089, 2.096], [6.696, 8.958, 6.774], [7.365, 4.196, 9.692], [9.307, 2.935, 10.14], [8.434, 8.13, 8.175], [4.973, 8.945, 1.309], [4.125, 7.908, 3.554], [4.376, 4.785, 9.586], [0.865, 5.977, 5.662], [3.128, 3.841, 1.605], [2.879, 2.811, 9.546], [0.917, 6.835, 1.901], [9.19, 5.531, 8.22], [0.315, 2.334, 5.749], [1.286, 0.062, 5.607], [6.532, 5.082, 7.162], [2.746, 8.105, 6.121], [8.663, 3.08, 7.267], [5.287, 6.97, 6.392], [9.552, 4.495, 4.857], [6.098, 1.017, 7.759], [3.538, 1.614, 4.748], [6.364, 6.132, 3.318], [3.706, 0.418, 10.004], [6.103, 9.587, 9.651], [3.218, 5.625, 7.354], [6.297, 0.552, 2.437], [9.241, 6.331, 3.158], [1.539, 5.286, 10.027], [3.731, 0.756, 2.177], [4.349, 5.045, 4.882], [6.949, 3.88, 4.761], [8.526, 1.259, 1.277], [6.081, 1.194, 5.099], [2.973, 1.179, 7.35], [1.17, 4.066, 7.531], [6.375, 6.824, 9.042], [8.624, 0.111, 4.134], [8.65, 0.125, 9.378], [1.102, 1.058, 3.232], [1.157, 0.663, 0.39], [2.831, 5.875, 2.832], [8.512, 0.372, 6.714], [4.615, 3.302, 6.897], [5.869, 2.058, 0.296], [7.639, 8.457, 1.99], [3.545, 7.642, 9.411], [10.002, 8.271, 4.983], [1.001, 7.231, 8.252], [8.564, 6.479, 0.343], [2.407, 8.733, 1.106], [8.018, 3.712, 2.427], [1.789, 9.062, 3.43], [1.942, 9.63, 8.41], [5.05, 3.168, 3.165], [6.081, 4.367, 1.241], [6.292, 8.882, 4.322], [0.333, 1.456, 8.49], [4.285, 9.943, 6.086], [5.722, 6.765, 0.981], [9.898, 9.368, 2.263]], "Ti": [[8.086, 10.221, 2.389], [4.593, 8.314, 5.348], [7.883, 4.444, 6.062], [9.603, 7.098, 9.027], [3.414, 4.294, 3.649], [9.522, 7.574, 1.636], [5.195, 7.952, 10.06], [7.286, 10.095, 8.227], [2.47, 4.467, 8.689], [5.921, 7.711, 2.693], [0.213, 9.699, 4.221], [7.032, 7.031, 7.244], [4.93, 1.405, 3.559], [7.23, 10.177, 5.375], [5.124, 0.257, 0.664], [1.613, 5.111, 1.448], [2.012, 0.038, 1.989], [1.863, 8.324, 9.664], [4.738, 1.583, 6.626], [4.462, 3.548, 0.359], [9.839, 1.143, 10.192], [2.258, 1.147, 9.056], [7.511, 2.943, 0.75]]}}, "run_times": ["melt and quench on the learned potential PET-MAD-S 1.6, 6 runs (96 to 99 atoms): 3,731 to 5,355 s each on 4 vCPUs (AMD EPYC, Intel Xeon).", "r²SCAN+rVV10 relaxation in VASP, 6 runs (96 to 99 atoms): 1,215 to 3,074 s each on 16 vCPUs (AMD EPYC, Intel Xeon).", "r²SCAN response to a field in VASP, 4 runs (96 to 99 atoms): 789 to 1,846 s each on 16 vCPUs (AMD EPYC, Intel Xeon).", "r²SCAN+rVV10 force constants in VASP, 4 runs (96 to 99 atoms): 578 to 1,416 s each on 16 vCPUs (AMD EPYC, Intel Xeon).", "r²SCAN+rVV10 elastic constants in VASP, 6 runs (96 to 99 atoms): 891 to 3,131 s each on 16 vCPUs (AMD EPYC, Intel Xeon).", "HSE06 levels in VASP, 4 runs (96 to 99 atoms): 125 to 203 s each on 16 vCPUs (AMD EPYC, Intel Xeon).", "r²SCAN optical spectrum in VASP, 4 runs (96 to 99 atoms): 423 to 559 s each on 16 vCPUs (AMD EPYC, Intel Xeon)."]}